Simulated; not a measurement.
{"formula": "MnGa2WO8", "space_group": "Cmmm", "property": "lattice thermal conductivity", "of": {"temperature_K": 600}, "method": {"name": "the phonons' Boltzmann equation with three-phonon, four-phonon and isotope scattering but none by spins, and wave-like tunnelling between branches, on forces from r²SCAN+U", "program": "The DFT code, phono3py 4.13 and FourPhonon 1.3, with our own scripts for the force constants", "known_error": "In our test of r²SCAN near 300 K on 7 crystals with such strongly damped phonons, it was typically a factor of 1.4 from the measured value, and mostly too low. None of those was a metal or a magnet, or held hydrogen."}, "notes": ["The crystal is taken as perfectly ordered, and any mixing of its elements on one kind of site, as in a solid solution, would usually lower the conductivity, and greatly if their masses differ widely.", "The conductivity is a mean over directions, for the perfect lattice as it is at 0 K, whether or not that survives to this temperature.", "The force constants were fitted to the forces in 58 randomly displaced supercells, with Born charges found by perturbation theory with PBEsol+U, on the crystal as relaxed in that, with a U of 3.9 eV on Mn and 6.2 eV on W.", "The strongest bonds set the cubic forces' share, which says little of a loosely held atom.", "The carriers' medians are weighted by the heat that each mode carries, and that of the free path needn't be the product of the other two. These medians follow whichever modes still carry the heat, so more scattering can raise them.", "Branches are counted from the lowest at each wavevector.", "The phonons' mesh has 686 wavevectors, and a listed mode's share of the heat is that of all its equivalent wavevectors together. The modes nearest Γ also stand for the longer waves that the mesh misses, so their shares, and those of the lowest frequencies, depend on the mesh. The four-phonon rates are sampled at random, so the lifetime and share of a mode that is scattered mostly that way can be far off.", "Tunnelling between branches is in the conductivity, and is left out of the shares of the heat and of the medians.", "An element's sites are numbered in the order in which the structure lists them.", "The heat capacity and the diffusivity too are the vibrations' alone.", "Wavevectors q are in the reciprocal axes of the conventional cell.", "The values leave out spin–orbit coupling.", "The remaining notes are on the crystal's structure and ground state.", "In our tests on oxides, the gap in r²SCAN with a U missed measured ones by 0.5 eV on average, and was about as often too wide as too narrow.", "r²SCAN+U can choose the wrong magnetic order, or give one to a crystal that really has none."], "caution": "Some of these results are doubtful; see the notes after them.", "values": {"conductivity_W_per_m_K": 3.8, "conductivity_by_axis_W_per_m_K": {"a": 4.3, "b": 2.6, "c": 4.7}, "isotopically_pure_conductivity_W_per_m_K": 3.8, "conductivity_in_100_nm_grains_W_per_m_K": 3.4, "conductivity_by_axis_within_one_100_nm_grain_W_per_m_K": {"a": 3.8, "b": 2.1, "c": 4.2}, "frequency_below_which_heat_is_carried_in_100_nm_grains_cm-1": {"50%": 132, "90%": 438}, "percent_of_heat_by_the_lowest_three_branches_in_100_nm_grains": 48, "lattice_thermal_diffusivity_mm2_per_s": 1.0, "isochoric_heat_capacity_MJ_per_m3_K": 3.7, "heat_carriers": {"median_free_path_nm": 3.6, "median_speed_km_per_s": 3.3, "median_lifetime_ps": 1.2, "percent_of_heat_capacity_that_carries_half_the_heat": 2.0}, "frequency_below_which_heat_is_carried_cm-1": {"50%": 107, "90%": 388}, "percent_of_heat_by_frequency_cm-1": {"0 to 100": 47, "100 to 200": 24, "200 to 300": 13, "300 to 400": 7, "400 to 500": 4, "500 to 600": 3, "over 600": 3}, "percent_of_heat_by_branch": {"1": 15, "2": 25, "3": 15, "4": 5, "5": 3, "6": 2, "7 to 36": 34}, "modes_that_carry_the_most_heat": [{"branch": 1, "at": "q = (0, 1/7, 0)", "equivalent_wavevectors": 2, "frequency_cm-1": 17, "speed_km_per_s": 2.5, "lifetime_ps": 120, "percent_of_heat": 4.0}, {"branch": 3, "at": "q = (1/7, 1/7, 0)", "equivalent_wavevectors": 4, "frequency_cm-1": 71, "speed_km_per_s": 8.2, "lifetime_ps": 5.6, "percent_of_heat": 3.8}, {"branch": 2, "at": "q = (0, 0, 1/7)", "equivalent_wavevectors": 2, "frequency_cm-1": 35, "speed_km_per_s": 4.2, "lifetime_ps": 28, "percent_of_heat": 3.2}, {"branch": 3, "at": "q = (0, 0, 1/7)", "equivalent_wavevectors": 2, "frequency_cm-1": 68, "speed_km_per_s": 8.1, "lifetime_ps": 6.7, "percent_of_heat": 2.9}, {"branch": 2, "at": "q = (1/7, 0, 1/7)", "equivalent_wavevectors": 4, "frequency_cm-1": 59, "speed_km_per_s": 5.0, "lifetime_ps": 9.8, "percent_of_heat": 2.6}, {"branch": 2, "at": "q = (1/7, 0, 0)", "equivalent_wavevectors": 2, "frequency_cm-1": 32, "speed_km_per_s": 4.0, "lifetime_ps": 23, "percent_of_heat": 2.2}, {"branch": 2, "at": "q = (0, 1/7, 0)", "equivalent_wavevectors": 2, "frequency_cm-1": 28, "speed_km_per_s": 3.6, "lifetime_ps": 23, "percent_of_heat": 1.7}, {"branch": 2, "at": "q = (1/7, 1/7, 1/7)", "equivalent_wavevectors": 8, "frequency_cm-1": 64, "speed_km_per_s": 4.4, "lifetime_ps": 4.2, "percent_of_heat": 1.5}], "heat_capacity_weighted_anharmonic_linewidth_percent_of_frequency": 6.4, "cubic_forces_at_classical_thermal_displacements_percent_of_harmonic": 19, "four_phonon_percent_of_heat_carrying_phonons_scattering": 26, "tunnelling_percent_of_conductivity": 22}, "structure": {"cell": {"a": 6.316, "b": 6.622, "c": 5.853}, "sites": [["Mn", "2a", 0, 0, 0], ["Ga", "4l", 0, 0.5, 0.242], ["W", "2d", 0, 0, 0.5], ["O", "4g", 0.297, 0, 0], ["O", "4h", 0.3037, 0, 0.5], ["O", "8n", 0, 0.1884, 0.2526]], "relaxed_in": "r²SCAN+U (U = 1.7 eV on Mn and 3 eV on W)", "starting_structure": "a calculated one from the Alexandria database"}, "ground_state": {"method": "r²SCAN+U", "program": "dft", "energy_above_hull_meV_per_atom": 41, "magnetic_order": "antiferromagnetic"}, "notes_on_the_results": {"notes": ["The forces are those of the antiferromagnetic state that was calculated, at 0 K. Its spins then have less symmetry than the crystal, so the fit averages the force constants over their domains, and misses the harmonic forces by 1.2%. Heat that the spins carry is left out, and so is their scattering of phonons. That scattering would lower the lattice's part, above all where the spins are disordered. In our test at 300 K, MnF₂, MnO and MnTe, and NiO and Fe₂O₃ with a U, came out at 0.7 to 1.4 times their measured conductivities, but Cr₂O₃ at 3.4 times.", "The conductivity would be 40% higher without four-phonon scattering, and unchanged in the relaxation-time approximation.", "Our own correction for the longest sound waves, which phono3py's mesh samples poorly, gives 9% of the conductivity.", "The grains' walls are taken to scatter every phonon. The conductivity in grains includes 0.84 W/(m K) of tunnelling, which was calculated again with the walls' scattering added to the modes' widths. The values by axis within one grain include tunnelling.", "Tunnelling isn't calculated again for the mean values without four-phonon scattering and with one isotope of each element, but is held at 0.83 W/(m K).", "By the fitted force constants, the lowest optical mode at Γ is 85 cm⁻¹, moving the atoms mostly along b, with 41% of its kinetic energy on Mn, 30% on W and 24% on O (12% on O3); and the lowest mode of the waves that double the cell, at q = (1, 0, 1/2), is 27 cm⁻¹, moving the atoms mostly along b, with 50% of its kinetic energy on W and 48% on Ga. Under 40 cm⁻¹ the fit can be off by tens of cm⁻¹, and can hide a weak instability. A mode can be low because its atoms are heavy, so these shares needn't show which atom is held most loosely.", "At 600 K its phonons are strongly damped. Heat then also shifts their frequencies, which is left out, and can change the value by a third or more.", "A separate calculation of its harmonic spectrum, by frozen waves, found no imaginary mode at its own wavevectors."]}, "run_times": {"this_property": ["Drawing of randomly displaced supercells: 2 s on 4 vCPUs (AMD EPYC).", "r²SCAN+U single point, 62 runs (spin-polarised): from 14 s (72 atoms, 2×2×2 k-mesh) to 92 s (120 atoms, 12 k-points) on 16 vCPUs (AMD EPYC), summing to 48 min.", "PBEsol+U single point (24 atoms, 45 k-points, spin-polarised): 18 s on 4 vCPUs (AMD EPYC).", "PBEsol+U single point (24 atoms, 144 k-points, spin-polarised): 14 s on 16 vCPUs (AMD EPYC).", "PBEsol+U relaxation (24 atoms, 45 k-points, spin-polarised, 6 steps): 13 s on 16 vCPUs (AMD EPYC).", "PBEsol+U single point with band energies, 2 runs (24 atoms, 144 k-points, spin-polarised): 16 s (bands at 5 k-points) and 25 s (bands at 95 k-points) on 16 vCPUs (AMD EPYC).", "PBEsol+U DFPT permittivity and Born charges with their ground state (24 atoms, 120 k-points, further k-points of its own for the field's response, spin-polarised): 4.1 min on 16 vCPUs (AMD EPYC).", "phono3py and FourPhonon, phonon Boltzmann transport with three-phonon scattering and randomly sampled four-phonon processes, after a fit of force constants to given forces (12 atoms, 686 three-phonon q-points): 3.9 min on 16 vCPUs (AMD EPYC).", "Together these used 15 vCPU-hours."]}}